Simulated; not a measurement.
{"formula": "MgVF4", "space_group": "Cmmm", "property": "effective masses", "method": {"name": "r²SCAN+U without spin–orbit coupling or phonons, as the bare bands' conductivity masses, averaged over each edge's carriers at 300 K", "program": "The DFT code and BoltzTraP2 26.3.1"}, "notes": ["A carrier's mass is the harmonic mean over directions.", "The distance to the next band is the least at one k-point, among the states within 0.1 eV of the edge.", "The masses are averaged over magnetic domains.", "The moments are held in their order, which a real crystal may have lost at 300 K. Another order, even of nearly the same energy, can halve or double a heavy mass.", "Values are capped at 50 mₑ. A heavier mass is only rough, and the interpolation's noise can make it far too light.", "These masses can depend strongly on the U, and with the same U two codes differed by a quarter in one of our tests. Real carriers in such a crystal may hop as small polarons, which are left out.", "The remaining notes are on the crystal's structure and ground state.", "In our tests on five chlorides and bromides, the gap in r²SCAN with a U was up to 1.5 eV too narrow. We have tested no fluoride, whose gap may be several eV too narrow.", "r²SCAN+U can choose the wrong magnetic order, or give one to a crystal that really has none."], "caution": "Some of these results are doubtful; see the notes after them.", "values": {"electron_mass_mₑ": 0.55, "electron_masses_by_direction_mₑ": {"along c": 0.53, "along a": 0.55, "along b": 0.58}, "electron_density_of_states_mass_mₑ": 0.55, "effective_density_of_conduction_states_at_300_K_per_cm3": 1e+19, "distance_to_the_next_conduction_band_of_its_spin_eV": 1.08, "hole_mass_mₑ": "over 50", "hole_masses_by_direction_mₑ": {"along a": "over 50", "along b": "over 50", "along c": "over 50"}, "hole_density_of_states_mass_mₑ": 42, "effective_density_of_valence_states_at_300_K_per_cm3": 6.7e+21, "distance_to_the_next_valence_band_of_its_spin_eV": 0.07}, "structure": {"cell": {"a": 6.733, "b": 6.71, "c": 3.103}, "sites": [["Mg", "2a", 0, 0, 0], ["V", "2c", 0.5, 0, 0.5], ["F", "4g", 0.2931, 0, 0], ["F", "4j", 0, 0.1896, 0.5]], "relaxed_in": "r²SCAN+U (U = 1 eV on V)", "starting_structure": "a calculated one from the Alexandria database"}, "ground_state": {"method": "r²SCAN+U", "program": "dft", "energy_above_hull_meV_per_atom": 5, "magnetic_order": "antiferromagnetic"}, "notes_on_the_results": {"notes": ["Holes: 160 mₑ along a, 170 along b and 210 along c, with a harmonic mean of 170. Their density-of-states mass, with all bands and valleys, is 41.5 mₑ. At the edge's own wavevector, the next band of its spin lies 0.07 eV lower. Among the states within 0.1 eV of the edge, that vertical distance is no smaller.", "The magnetic cell is twice as large as the crystal's primitive cell. That folds the bands, so the next band can be the same one, brought from another wavevector."], "on_the_method": {"known_error": "We have no test on magnets or on bands as narrow as its holes', whose masses depend strongly on the functional and the U, and whose real carriers often hop as small polarons."}}, "run_times": {"this_property": ["r²SCAN+U single point with band energies, 6 runs (12 atoms, 256 k-points, spin-polarised): from 8 s (bands at 1 k-point) to 19 s (bands at 320 k-points) on 16 vCPUs (AMD EPYC), summing to 77 s.", "BoltzTraP2, band interpolation and Boltzmann transport (12 atoms, 8 bands, 325 irreducible k-points): 9 s on 4 vCPUs (Intel Xeon).", "Together these used 21 vCPU-minutes."]}}